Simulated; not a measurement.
{"conductor": "CoSi2 (fluorite)", "boundary": "Σ13 (320)[001] symmetric tilt boundary", "disorientation_deg": 22.6, "series": ["The resistance of grain boundaries in CoSi2 (fluorite): symmetric tilt about [001]", "The resistance of the Σ13 (320)[001] symmetric tilt boundary in cubic conductors"], "method": "Landauer transmission at zero bias between two semi-infinite perfect crystals, from plane-wave PAW DFT in our DFT code, in r²SCAN, PBEsol and LDA, all on one structure. The junction's potential comes from a slab of 219 atoms, with about 15 Å or more of each crystal, k-points that span 38 Å or more, a Gaussian smearing of 0.1 eV and no search for lower electronic states. Each crystal's potential comes from a bulk run of its own. The plane waves fade out smoothly around 510 eV in r²SCAN, 390 eV in PBEsol and 510 eV in LDA. The conductance per area, G, is averaged over the electrons' energies at 300 K, with the atoms at rest, and is summed over 272 inequivalent k-points in r²SCAN, which the program refined. With G₁ and G₂ the perfect crystals' ballistic conductances, the specific resistance is 1/G − (1/G₁ + 1/G₂)/2, a formula that takes the arriving electrons' directions to be randomised. G is both spins' sum, as if they mixed freely in the crystals. 1 fΩ m² is 10⁻¹⁵ Ω m². In r²SCAN, PBEsol and LDA we left out the program's second self-consistent run, at 300 K and on refined k-points.", "structure_found_by": "The clean boundary is flat, ordered and at 0 K. 2,195 trials on interatomic potentials, ranked by the learned potential PET-MAD, proposed its forms, at the crystal's own composition. r²SCAN relaxed the best in a periodic bicrystal, whose boundaries are about 12 Å apart, and this is the lowest that ended soundly, or the simplest that ties with it. It was then set between two perfect crystals at r²SCAN's lattice, which were held at the offset of that bicrystal's grains, and r²SCAN relaxed the 24 Å between them again, in a slab with about 7 Å or more of each.", "tests": "On 15 ordered grain boundaries in 11 conductors, 25 Å of each crystal in the slab changed the resistance by at most 0.5%. Relaxing a region about 10 Å thicker around each of those boundaries changed its resistance by at most 2%. As a second code, SIESTA with TBtrans repeated 200 of our smaller ordered boundaries in PBEsol, on the same structures and by the same formula. Of those, 95 had a guest, and 183 were drawn at random. It gave no result on 2 more. Our DFT code's whole resistance differed from SIESTA's by a median 1.3%, and by at most 20%.", "lab_check": "We found no usable measurement of the resistance of a boundary or fault in such a compound. On elemental metals' clean boundaries this method missed its lab check, as in earlier studies, since real polycrystals resisted up to several times as much.", "doubts": ["Some of these results are doubtful; see the notes after them."], "results": {"r²SCAN": {"specific_resistance_fOhm_m2": 1.99, "conductance_per_fOhm_m2": 0.3088, "perfect_crystal's_ballistic_conductance_per_fOhm_m2": 0.801, "percent_of_channels_reflected": 61.5, "specific_resistance_by_spin_fOhm_m2": {"up": 4.22, "down": 3.76}, "program's_estimate_of_the_k_sum's_error_in_the_conductance_percent": 0.6}, "PBEsol": {"specific_resistance_fOhm_m2": 2.07, "conductance_per_fOhm_m2": 0.3023, "perfect_crystal's_ballistic_conductance_per_fOhm_m2": 0.808, "percent_of_channels_reflected": 62.6, "specific_resistance_by_spin_fOhm_m2": {"up": 4.14, "down": 4.14}, "program's_estimate_of_the_k_sum's_error_in_the_conductance_percent": 0.6}, "LDA": {"specific_resistance_fOhm_m2": 2.06, "conductance_per_fOhm_m2": 0.3033, "perfect_crystal's_ballistic_conductance_per_fOhm_m2": 0.81, "percent_of_channels_reflected": 62.6, "specific_resistance_by_spin_fOhm_m2": {"up": 4.13, "down": 4.13}, "program's_estimate_of_the_k_sum's_error_in_the_conductance_percent": 0.7}}, "range_across_methods_as_percent_of_their_mean": 3.9, "resistivity_that_one_such_boundary_across_a_line_every_10_nm_would_add_uOhm_cm": {"r²SCAN": 19.9, "PBEsol": 20.7, "LDA": 20.6}, "copper_calculated_likewise": {"boundary": "Σ5 (210)[001] symmetric tilt boundary", "specific_resistance_fOhm_m2": {"r²SCAN": 0.142, "PBEsol": 0.14, "LAK": 0.146}, "this_boundary's_over_that": {"r²SCAN": 14, "PBEsol": 15}}, "the_boundary": {"about": "In r²SCAN, for the clean boundary in the periodic bicrystal. A bond joins unlike atoms within 2.88 Å. An atom is disturbed if its neighbours lie, as a root mean square, over a tenth of the shortest bond from their places in either grain. The grains are distorted even in their middles, so the bicrystal's two boundaries interact. ", "lattice_constants_A": [5.316, 5.316, 5.316], "energy_J_m2": 1.078, "excess_volume_A3_per_A2": -0.06, "repeat's_area_A2": 50.9, "the_boundary's_plane_is": "no mirror or glide plane", "disturbed_atoms_per_nm2": 49.1, "net_bonds_missing_per_nm2": -3.9, "shortest_distances_A": {"bicrystal": {"Co–Co": 2.53, "Co–Si": 2.21, "Si–Si": 2.41}, "bulk": {"Co–Co": 3.76, "Co–Si": 2.3, "Si–Si": 2.66}}}, "its_electrons": {"method": "r²SCAN", "percent_reflected_at_0.15_eV_below_the_Fermi_level_at_it_and_0.15_eV_above": [60, 61, 63], "least_and_most_Bader_charge_e": {"between_the_crystals": {"Si": [0.29, 0.63], "Co": [-1.27, -0.15]}, "in_the_lower_crystal": {"Si": 0.58, "Co": -1.16}}, "least_and_most_moment_muB": {"Si": [-0.01, 0.0], "Co": [-0.02, 0.45]}}, "structure": {"repeat_in_the_plane_A": [[5.3155, 0.0, 0.0], [-2.6578, 9.5827, 0.0]], "lower_crystal": {"fills_the_heights_below_A": -0.035, "vectors_A": [[-5.3155, 0.0, 0.0], [-2.6578, -9.5827, 0.0], [0.0, 3.6857, 0.7371]], "atoms_A": [["Co", 0.0, 5.899, 5.678], ["Si", 1.329, 5.53, 7.521], ["Si", 3.987, 4.793, 11.206]]}, "atoms_between_A": [["Si", -1.328, 7.005, 0.151], ["Si", 1.328, 7.005, 0.151], ["Co", 2.658, 8.848, 0.519], ["Si", 1.331, 1.108, 0.893], ["Si", 3.984, 1.108, 0.893], ["Co", 0.0, 2.954, 1.25], ["Si", 1.328, 4.794, 1.62], ["Si", -1.328, 4.794, 1.62], ["Co", 0.0, 6.635, 2.003], ["Si", 1.327, 8.484, 2.358], ["Si", -1.327, 8.484, 2.358], ["Co", 2.658, 0.744, 2.748], ["Si", 3.983, 2.592, 3.083], ["Si", 1.332, 2.592, 3.083], ["Co", 2.658, 4.442, 3.468], ["Si", -1.318, 6.276, 3.848], ["Si", 1.318, 6.276, 3.848], ["Co", 2.658, 8.119, 4.199], ["Si", 1.342, 0.369, 4.584], ["Si", 3.974, 0.369, 4.584], ["Co", 0.0, 2.215, 4.924], ["Si", 1.299, 4.08, 5.275], ["Si", 4.016, 4.08, 5.275], ["Co", 0.0, 5.965, 5.771], ["Si", -1.406, 7.756, 6.033], ["Si", 1.406, 7.756, 6.033], ["Co", 0.0, 9.504, 6.494], ["Si", 3.976, 1.821, 6.742], ["Si", 1.339, 1.821, 6.742], ["Co", 2.658, 3.667, 7.07], ["Si", 1.386, 5.484, 7.517], ["Si", -1.386, 5.484, 7.517], ["Co", 0.0, 7.393, 7.959], ["Co", 2.658, 7.362, 8.064], ["Si", -1.362, 9.271, 8.328], ["Si", 1.362, 9.271, 8.328], ["Co", 0.0, 1.51, 8.597], ["Si", 1.27, 3.362, 8.854], ["Si", 4.046, 3.362, 8.854], ["Co", 0.0, 5.327, 9.416], ["Si", 1.439, 7.051, 10.071], ["Si", -1.439, 7.051, 10.071], ["Co", 0.0, 8.742, 10.244], ["Si", 1.359, 1.064, 10.403], ["Si", 3.957, 1.064, 10.403], ["Co", 2.658, 2.985, 10.557], ["Si", 3.926, 4.816, 11.083], ["Si", 1.39, 4.816, 11.083], ["Co", 0.0, 0.875, 12.275], ["Si", 1.306, 2.68, 12.292], ["Si", 4.01, 2.68, 12.292], ["Si", 1.32, 8.552, 12.278], ["Si", -1.32, 8.552, 12.278], ["Co", 2.658, 6.511, 12.279], ["Si", 1.397, 4.836, 13.504], ["Si", 3.918, 4.836, 13.504], ["Co", 2.658, 2.988, 14.019], ["Si", 1.351, 1.069, 14.18], ["Si", 3.964, 1.069, 14.18], ["Co", 0.0, 8.769, 14.211], ["Si", -1.372, 7.051, 14.658], ["Si", 1.372, 7.051, 14.658], ["Co", 0.0, 5.246, 15.165], ["Si", 4.048, 3.34, 15.733], ["Si", 1.268, 3.34, 15.733], ["Co", 0.0, 1.446, 15.991], ["Si", -1.287, 9.184, 16.235], ["Si", 1.287, 9.184, 16.235], ["Co", 2.658, 7.371, 16.527], ["Si", -1.322, 5.559, 17.051], ["Si", 1.322, 5.559, 17.051], ["Co", 2.658, 3.723, 17.489], ["Si", 1.339, 1.844, 17.828], ["Si", 3.977, 1.844, 17.828], ["Co", 2.658, -0.02, 18.097], ["Si", -1.349, 7.736, 18.458], ["Si", 1.349, 7.736, 18.458], ["Co", 0.0, 5.916, 18.887], ["Si", 4.009, 4.066, 19.3], ["Si", 1.306, 4.066, 19.3], ["Co", 0.0, 2.203, 19.655], ["Si", 3.976, 0.357, 19.974], ["Si", 1.34, 0.357, 19.974], ["Co", 2.658, 8.104, 20.314], ["Si", 1.331, 6.273, 20.73], ["Si", -1.331, 6.273, 20.73], ["Co", 2.658, 4.433, 21.119], ["Si", 1.339, 2.58, 21.48], ["Si", 3.977, 2.58, 21.48], ["Co", 2.658, 0.729, 21.825], ["Si", -1.337, 8.473, 22.184], ["Si", 1.337, 8.473, 22.184], ["Co", 0.0, 6.641, 22.571], ["Si", -1.321, 4.797, 22.947], ["Si", 1.321, 4.797, 22.947], ["Co", 0.0, 2.949, 23.311]], "upper_crystal": {"fills_the_heights_above_A": 23.491, "vectors_A": [[5.3155, 0.0, 0.0], [2.6578, 9.5827, 0.0], [0.0, -3.6857, 0.7371]], "atoms_A": [["Co", 2.658, 3.684, 17.409], ["Si", 1.329, 4.053, 19.252], ["Si", -1.329, 4.79, 22.938]]}}, "notes_on_the_results": {"doubts": ["Few or none of the search's random starts led straight to this form, so a lower one may well exist.", "The bicrystal in which it was searched was distorted even in its grains' middles, so thicker grains may have another form.", "In PBEsol and LDA: the program warned of lost moment."]}, "run_times": ["r²SCAN relaxation between two leads, in our DFT code (153 atoms): 35 s on one H200.", "transmission in our DFT code, with no result as it passed its time limit, 3 runs: 7,204 s each on one H200.", "r²SCAN transmission in our DFT code (219 atoms): 9,036 s on 32 vCPUs (Intel Xeon).", "r²SCAN transmission in our DFT code (219 atoms): 227 s on one H200.", "PBEsol transmission in our DFT code (219 atoms): 3,169 s on 32 vCPUs (AMD EPYC).", "PBEsol transmission in our DFT code (219 atoms): 171 s on one H200.", "LDA transmission in our DFT code (219 atoms): 6,333 s on 32 vCPUs (AMD EPYC).", "LDA transmission in our DFT code (219 atoms): 209 s on one H200."]}